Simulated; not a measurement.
{"formula": "NiCo2RhO6", "space_group": "R3", "property": "plasma frequency and Fermi velocity", "method": {"name": "r²SCAN+U (U = 2.4 eV on Ni and 2.3 eV on Co)", "program": "The DFT code and BoltzTraP2 26.3.1", "known_error": "In our tests on 28 metals, its plasma frequencies missed the measured ones by 13% in the median and were mostly too high, most of all in the magnets Fe and FeSn, at 1.7 and 2.6 times the measured."}, "notes": ["BoltzTraP2 interpolated the bands from 1074 irreducible k-points. The sums over the Fermi surface are at 300 K, without spin–orbit coupling. The plasma frequency is Drude's, unscreened. All electrons are taken to have one mean free path λ, which isn't calculated. Correlations that make electrons heavier are left out.", "These figures depend on the U, and this method can leave a real Mott insulator metallic.", "These are the figures of the magnetic order that is given, and can change much with that order.", "The remaining notes are on the crystal's structure and ground state.", "r²SCAN+U can choose the wrong magnetic order, or give one to a crystal that really has none."], "caution": "The crystal's structure or ground state is in some doubt; see the notes after the results.", "structure": {"cell": {"a": 4.974, "c": 13.493}, "sites": [["Ni", "3a", 0, 0, 0], ["Co", "3a", 0, 0, 0.1976], ["Co", "3a", 0, 0, 0.7125], ["Rh", "3a", 0, 0, 0.5116], ["O", "9b", 0.0073, 0.3024, 0.1082], ["O", "9b", 0.0301, 0.6843, 0.2688]], "relaxed_in": "r²SCAN+U (U = 2.4 eV on Ni and 2.3 eV on Co)", "starting_structure": "a calculated one from the Alexandria database"}, "values": {"plasma_frequency_eV": 0.75, "rms_fermi_velocity_1e5_m_per_s": 0.88, "resistivity_times_mean_free_path_1e-16_ohm_m2": 84.3, "lowest_plasma_frequency_eV": 0.62, "highest_plasma_frequency_eV": 0.81, "resistivity_times_mean_free_path_along_best_axis_1e-16_ohm_m2": 76.2, "resistivity_times_mean_free_path_along_worst_axis_1e-16_ohm_m2": 107, "spin_polarisation_of_current_percent": 100}, "ground_state": {"method": "r²SCAN+U", "program": "dft", "energy_above_hull_meV_per_atom": 90, "magnetic_order": "ferrimagnetic"}, "notes_on_the_results": {"notes": ["The plasma frequency is 0.81 eV in the ab plane and 0.62 along c, with a root mean square of 0.75.", "The resistivity times λ is 76.2 × 10⁻¹⁶ Ω m² in the ab plane and 107 along c, with a harmonic mean of 84.3.", "The mean plasma frequency is 0.75 eV for the majority spin and 0.00 eV for the minority spin, which add in squares. In these sums the two spins have 0.27 and 0.00 states per eV and atom. With one relaxation time, the current's spin polarisation is 100%, in favour of the majority spin.", "The remaining notes are on the crystal's structure and ground state.", "The crystal comes out as a metal with its U, which suits insulators: a U favours moments, and an order of charges or orbitals that would open a gap can be missed.", "The ground state leaves out spin–orbit coupling, which is strong on Rh, and can change or remove the moments, and with them the order and any gap."]}, "run_times": {"this_property": ["r²SCAN+U single point with band energies, 6 runs (10 atoms, 10×10×10 k-mesh, spin-polarised): from 16 s (bands at 138 k-points) to 76 s (bands at 537 k-points) on 16 vCPUs, summing to 4.6 min.", "BoltzTraP2, band interpolation and Boltzmann transport, 3 runs (10 atoms, 6 bands): from 5 s (138 irreducible k-points) to 10 s (1,074 irreducible k-points) on 4 vCPUs (AMD EPYC), summing to 20 s.", "Together these used 75 vCPU-minutes."]}}